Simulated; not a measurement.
{"formula": "MgZnZrO4", "space_group": "Imma", "property": "orbital make-up of the electronic states", "method": {"name": "r²SCAN, with Löwdin's projections of the states", "program": "our DFT code", "known_error": "In our tests on 61 crystals, our DFT code and VASP agreed within 0.05 eV on a centre and 1 point on a share nine times in ten, but another choice of orbitals often changes a share by 10 to 60% of itself, and typically moves a centre by 0.1 eV, or by 0.3 for an early metal's d and 0.7 for a metal's p."}, "notes": ["Our DFT code projects the states on free atoms' orbitals, made orthogonal by Löwdin's method, and our own script averages over energy, so counts and shares are approximate.", "A shell's centre is the mean energy of the middle 80% of its filled states, over all its element's atoms, and its marks are the means around their 10% and 90% points. Its count includes its share of the bonds, so a formally empty shell has one too.", "What a shell has below the lowest energy that is counted, as in the 2s bands of N, O and F, is left out, so its count can be short.", "In our tests against measurement (in arXiv:1505.05245 and arXiv:2007.11150), r²SCAN put the d states of Zn and Cd 1.6 to 3.2 eV too high.", "Energies are from the valence-band top, and states are counted down to −12 eV, or −17 for Zn 3d. A shell may have gaps between its marks, so its centre is a mean and needn't be a level. Weight in a distant band can pull a mark far out, and the centre too.", "The shares of the highest filled and the lowest empty state are means over any states that are degenerate with them. Those within 0.3 eV can differ, since a flatter band nearby can outweigh that state.", "The remaining notes are on the crystal's structure and ground state.", "The gap in r²SCAN is typically 20 to 30% too narrow, by our tests."], "caution": "Some of these results are doubtful; see the notes after them.", "values": {"filled_shells": {"Zn 3d": {"electrons_per_atom": 10.0, "centre_eV": -4.11, "lower_mark_eV": -4.8, "upper_mark_eV": -1.8}, "Zr 4d": {"electrons_per_atom": 1.8, "centre_eV": -3.12, "lower_mark_eV": -4.9, "upper_mark_eV": -1.3}, "O 2p": {"electrons_per_atom": 5.2, "centre_eV": -2.02, "lower_mark_eV": -4.4, "upper_mark_eV": -0.4}}, "shares_within_0.3_eV_of_the_valence_band_top_percent": {"O 2p": 91, "Zn 3d": 6, "Zr 4d": 1, "the rest": 2}, "shares_within_0.3_eV_of_the_conduction_band_bottom_percent": {"Zr 4d": 49, "O 2p": 7, "the rest": 44}, "shares_of_the_highest_filled_state_percent": {"O 2p": 91, "Zn 3d": 7, "the rest": 2}, "shares_of_the_lowest_empty_state_percent": {"Zr 4d": 42, "O 2p": 3, "the rest": 54}}, "structure": {"cell": {"a": 6.015, "b": 6.316, "c": 8.651}, "sites": [["Mg", "4c", 0.25, 0.25, 0.25], ["Zn", "4e", 0, 0.25, 0.638], ["Zr", "4a", 0, 0, 0], ["O", "8h", 0, 0.0184, 0.2393], ["O", "8i", 0.2327, 0.25, 0.0047]], "relaxed_in": "r²SCAN", "starting_structure": "a calculated one from the Alexandria database"}, "ground_state": {"method": "r²SCAN", "program": "our DFT code", "energy_above_hull_meV_per_atom": 77, "magnetic_order": "none"}, "notes_on_the_results": {"notes": ["The rest of the states lies in shells that aren't named, such as most elements' outer s, or in no orbital, as between the atoms. At the conduction-band bottom it is so large that the named shells are a poor description. Most metals' empty p shells aren't projected on, so their neighbours' counts and shares take in part of that weight."]}, "run_times": {"this_property": ["Our DFT code, r²SCAN single point with density of states (14 atoms, 5×5×5 k-mesh, 11×11×11 k-mesh for the density of states): 22 s on 16 vCPUs (AMD EPYC)."]}}